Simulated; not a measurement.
{"film": "amorphous In–Ga oxide (In:Ga = 2:1)", "defect": "one added H", "method": "Plane-wave PAW DFT in VASP 6.6.1, with the potentials In_d, Ga_d_GW, Zn, O and H, at 450 eV, in a periodic amorphous cell of about 72 metal atoms, made self-consistent at the one k-point (¼, ¼, ¼). Each run begins with a rough one in PBEsol, which in a charged cell gives a BRMIX warning, as it starts from neutral atoms. Every run is a single point at a structure that r²SCAN relaxed in our DFT code, in a cell that a learned potential had quenched. A defect's structure is a minimum from a search about one site. It needn't be the lowest there, nor its charge the stable one. The cell has one defect for about 100 O, and a uniform background cancels any charge. Its O are matched to the perfect film's by the least movement, which also names any vacant site, and a distance from the defect is from the nearest of that site and its H. r²SCAN and LAK are meta-GGAs, and HSE06 is a screened hybrid. A shift is a core electron's binding energy, as XPS sees it, less its element's mean in the perfect cell. An initial-state shift has no hole, and is that of the depth of r²SCAN's 1s level, for the metals too. A shift with the hole comes from the cost in total energy of taking an electron from one atom's O 1s, In 3d, Ga 2p or Zn 2p shell and out of the cell, while the valence electrons relax, without spin, and the atoms and the other core electrons are held. That cost less the 1s level's depth is set against its mean over eight O, or two atoms of that metal, drawn at random from the perfect cell, and the difference is added to the initial-state shift. A defect's cell is aligned with the perfect one on the levels of the half of the atoms that lie furthest from the defect. The atoms described are any hydroxyl's O, the nearest metal to any H on metal and, where electrons are trapped, the nearby metal or pair of metals whose spheres gain most s electrons in r²SCAN. Beside an H, those must also match the metals that hold the electrons in our DFT code. If that leaves no O or no metal, the most changed one is added, which is that within 4 Å whose 1s level the defect moves most, up or down. In, Ga and Zn count as bonded to O within 2.65, 2.35 and 2.5 Å, and to H within 2.45, 2.2 and 2.25, and H to O within 1.3.", "film's_making": "The film is modelled by 8 cubic, periodic and stoichiometric cells of 180 atoms, with no surface and no hydrogen of their own. A learned potential cooled each from a melt, at 10 K/ps from 1,900 to 700 K, at no pressure. r²SCAN relaxed the cells to zero pressure, though a cube keeps a shear stress of about 1 GPa, and aged them: it put a vacancy (neutral, and +2) or a proton at each O, or a hydride beside each metal atom, relaxed, undid that and relaxed again, and kept any form that was over 0.04 eV lower with no O–O or metal–metal bond. A wider search can still find lower ones. A sputtered or ALD film isn't made so, and its structure may differ.", "known_errors": "An initial-state shift can have the wrong sign beside a defect: in our first 450 or so defects, r²SCAN's hole added 0.4 to 1.0 eV at a hydroxyl, and took 0.3 to 1.0 eV from a metal with trapped electrons, 0.2 ± 0.1 from a hydride's metal and 0.1 ± 0.2 from an O beside a vacancy. Beside a charged defect that was alone, with no free carriers, the shifts would be roughly 0.2 eV higher for each positive charge and lower for each negative one, which can be 100% of them, and that isn't added. The few drawn atoms leave the zero of the shifts with a hole unsure by about 0.04 eV, or 8% of a shift of 0.5 eV. In five defects' cells, a cutoff of 600 eV or four k-points moved r²SCAN's shifts by at most 0.01 eV, or 2% of their mean size. Between gases, such shifts were within about 5% of those of PySCF with all electrons, though each metal had only two or three gases. No larger cell was tried, and no second code has repeated a film.", "lab_check": "Against hydroxyls' measured O 1s shifts in eight crystalline hydroxides and oxyhydroxides, r²SCAN's were 14% (0.16 eV) off on average, mostly too small, which passes our bar of 25%. LAK's and HSE06's were 12% off. In amorphous InGaZnO₄, ZnGa₂O₄ and ZnAl₂O₄, seven separations of O 1s from a metal's line, less the same in that metal's own oxide, were 92% (0.23 eV) off in r²SCAN, which misses that bar, though the sources themselves scatter by 0.1 to 0.3 eV. The shifts of metal–metal bonds in GaSe and InSe had the right sign and were 33% too small, but are too few for a test. No shift at a vacancy or a hydride was checked.", "series": "XPS shifts: added H atoms in amorphous In–Ga oxide (In:Ga = 2:1)", "cell": {"name": "cell 7, site 161", "atoms_with_no_defect": "In48 Ga24 O108", "side_Å": 13.21, "film's_density_g/cm³": 6.44}, "charge": "−1", "hydrogen_is": "a hydroxyl", "atoms_within_4_Å_of_the_defect_or_described_below,_by_their_numbers_in_this_cell,_xyz_in_Å": "H 180: 0.00 0.00 0.00; O 162: -0.52 -0.71 0.41; O 84: 2.05 0.86 -0.96; O 161: 0.12 2.18 1.08; O 76: -0.59 -0.82 -2.33; In 0: 0.04 -2.39 -1.10; In 43: -2.25 0.33 1.32; In 45: 0.40 -1.67 2.25; In 35: 2.15 1.65 1.03; O 168: -2.62 1.39 -0.41; O 173: 1.92 -0.26 2.37; O 108: 0.91 -2.97 0.76; O 138: 0.21 2.17 -2.36; In 9: -0.54 3.16 -0.69; O 106: 2.02 -2.22 -1.64; In 40: -2.57 0.30 -2.25; O 127: -1.47 -0.92 2.97; Ga 57: 1.79 1.30 -2.81; In 47: 3.43 -0.69 -1.05; O 89: -1.92 1.72 2.92; In 3: -2.38 5.11 -1.68", "about_this_form": ["Its H is bonded as at charge +1, and metals nearby trap the two further electrons. Except in Ga-rich films with no In, such forms nearly always lie over their site's form at +1 in HSE06, even with the Fermi level at the conduction edge."], "atoms": [{"line": "O 1s of atom 162", "is": "a hydroxyl's O", "neighbours_(and_how_many_O_each_metal_has)": "In at 2.21 Å (6 O), In at 2.27 Å (5 O), In at 2.33 Å (5 O); H at 0.973 Å", "from_the_defect_Å": 0.97, "in_the_perfect_film": "In at 2.07 Å (6 O), In at 2.10 Å (5 O), In at 2.12 Å (5 O)", "moved_from_there_Å": 0.2, "initial-state_shift_in_r²SCAN_eV": 0.71, "of_which_the_change_from_the_perfect_film_eV": 1.55, "shift_with_the_hole_eV": {"r²SCAN": 1.48, "LAK": 1.61, "HSE06": 1.48}}, {"line": "In 3d of atom 9", "is": "a metal with a share of the trapped electrons", "neighbours": "O at 2.07, 2.12 and 2.22 Å; nearest metal In at 2.86 Å", "from_the_defect_Å": 3.28, "in_the_perfect_film": "O at 2.03, 2.05, 2.06 and 2.13 Å; nearest metal Ga at 3.28 Å", "moved_from_there_Å": 0.73, "s_electrons_gained_in_r²SCAN": 0.12, "initial-state_shift_in_r²SCAN_eV": 0.06, "of_which_the_change_from_the_perfect_film_eV": -0.02, "shift_with_the_hole_eV": {"r²SCAN": -0.55, "LAK": -0.6, "HSE06": -0.58}}, {"line": "In 3d of atom 3", "is": "a metal with a share of the trapped electrons", "neighbours": "O at 2.17, 2.19, 2.24 and 2.30 Å; nearest metal In at 2.86 Å", "from_the_defect_Å": 5.88, "in_the_perfect_film": "O at 2.06, 2.11, 2.16, 2.21 and 2.24 Å; nearest metal Ga at 3.28 Å", "moved_from_there_Å": 0.2, "s_electrons_gained_in_r²SCAN": 0.1, "initial-state_shift_in_r²SCAN_eV": 0.21, "of_which_the_change_from_the_perfect_film_eV": 0.07, "shift_with_the_hole_eV": {"r²SCAN": -0.38, "LAK": -0.41, "HSE06": -0.43}}], "other_atoms_within_4_Å": {"columns": "the atom (and its neighbours), its distance from the defect in Å, its initial-state shift in r²SCAN, and the change in that from the perfect film, in eV", "rows": ["O 84 (In2Ga) 2.42 -0.62 0.09", "O 161 (In3) 2.44 -0.26 -0.04", "O 76 (In2Ga) 2.53 -0.56 0.02", "In 0 (5 O) 2.63 -0.41 0.48", "In 43 (6 O) 2.63 0.17 0.20", "In 45 (5 O) 2.83 0.23 0.40", "In 35 (6 O) 2.90 -0.30 0.05", "O 168 (In3, was In4) 2.99 -0.04 -0.65", "O 173 (In4) 3.06 0.04 0.14", "O 108 (In2Ga) 3.20 -0.12 0.33", "O 138 (InGa2) 3.21 -0.49 -0.22", "O 106 (In2Ga) 3.42 -0.74 0.12", "In 40 (6 O) 3.43 -0.38 -0.10", "O 127 (In3Ga) 3.44 0.41 0.35", "Ga 57 (5 O) 3.58 -0.45 -0.03", "In 47 (7 O, was 6 O) 3.65 -0.34 0.14", "O 89 (In3Ga) 3.90 0.07 0.05"]}, "initial-state_shifts_in_r²SCAN_of_the_cell's_107_O_other_than_a_hydroxyl's": {"mean_change_from_the_perfect_film_of_the_10_within_4_Å_eV": 0.02, "greatest_eV": {"here": 0.83, "at_the_same_sites_in_the_perfect_film": 0.89}, "number_over_+0.8_eV": {"here": 3, "at_the_same_sites_in_the_perfect_film": 3}}, "rough_addition_to_the_shifts_beside_the_defect_if_it_were_alone,_with_no_background_or_free_carriers,_as_a_point_charge_in_the_film's_calculated_static_permittivity_eV": -0.18, "mean_seconds_for_one_hole_on_16_vCPUs,_with_the_last_two_starting_from_r²SCAN's_orbitals": {"the start in PBEsol": 450, "r²SCAN": 712, "LAK": 979, "HSE06": 3546}, "run_times": ["r²SCAN ground state, with core levels and field gradients, in VASP, 2 runs (180 to 181 atoms): 520 to 745 s each on 16 vCPUs (AMD EPYC, Intel Xeon).", "single points with a core hole in r²SCAN, then LAK, then HSE06, in VASP, 3 runs (181 atoms): 2,694 to 9,243 s each on 16 vCPUs (AMD EPYC, Intel Xeon).", "LAK ground state, with core levels and field gradients, in VASP (181 atoms): 796 s on 16 vCPUs (Intel Xeon).", "HSE06 ground state, with core levels and field gradients, in VASP (181 atoms): 2,285 s on 16 vCPUs (Intel Xeon)."]}